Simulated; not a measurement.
{"formula": "U3O8(OH)2", "space_group": "P-1", "property": "a calculation that gave no result", "of": {"calculation": "a search for hops in a learned potential", "settings": {"ion": "H", "by": "interstitial", "charge": 1}}, "method": {"name": "a search for hops in a learned potential, for the crystal as relaxed in r²SCAN", "program": "UPET 0.3.1, and the DFT code"}, "notes": ["The remaining notes are on the crystal's structure and ground state.", "Where empty 5f levels set the gap, that in r²SCAN can be far narrower than a hybrid functional's, and we haven't tested it against measurement.", "With spin–orbit coupling a gap in r²SCAN is usually too narrow, so it needn't be nearer the real one than the gap without."], "caution": "The crystal's structure or ground state is in some doubt; see the notes after the results.", "structure": {"cell": {"a": 5.53, "b": 5.856, "c": 7.463, "alpha": 74.6, "beta": 72.29, "gamma": 73.58}, "sites": [["U", "1a", 0, 0, 0], ["U", "2i", 0.4487, 0.5616, 0.249], ["O", "2i", 0.0994, 0.9324, 0.2277], ["O", "2i", 0.2124, 0.3776, 0.3385], ["O", "2i", 0.3033, 0.6879, 0.9585], ["O", "2i", 0.3048, 0.6795, 0.5474], ["O", "2i", 0.3084, 0.2427, 0.851], ["H", "2i", 0.116, 0.7024, 0.5918]], "relaxed_in": "r²SCAN", "starting_structure": "a calculated one from the Materials Project"}, "ground_state": {"method": "r²SCAN", "program": "dft", "energy_above_hull_meV_per_atom": 0, "magnetic_order": "none"}, "notes_on_the_results": {"notes": ["No barrier is given for interstitial H⁺, since the search in the learned potential failed to reach the saddle of a hop that may decide the barrier. So DFT had no sound path to calculate. The search ran in the learned potential PET-OMat, in a supercell of 60 atoms that repeats every 9.5 Å, with the crystal's lattice held. The interstitial and its saddles were then relaxed again in a cell of 300 atoms (16.1 Å), whose energies are given. The potential has no notion of charge. The interstitial can rest in several forms. Form A is at (0.78, 0.10, 0.46), with 1 O at 0.98 Å and 1 H at 1.59 Å. Form B, which is 0.35 eV higher, is at (0.18, 0.08, 0.29), with 1 O at 1.00 Å, 1 more O at 1.74 Å and 1 H at 2.06 Å. Form C, which is 0.41 eV higher, is at (0.27, 0.12, 0.40), with 1 O at 0.99 Å and 1 H at 2.11 Å. Form D, which is 0.64 eV higher, is at (0.50, 0.17, 0.14), with 1 O at 0.99 Å. Energies are counted from the interstitial's lowest form. The interstitial's lowest hops are one from form A to form B, in which 2 atoms move together, by 1.89 and 1.32 Å, with its saddle at 0.45 eV; one from form A to form B, in which 2 atoms move together, by 4.65 and 1.32 Å, at 0.45 eV in the smaller cell; one from form A to form C, in which 2 atoms move, but not in step, by 2.08 and 1.32 Å, at 0.46 eV; one from form A to form C, in which 2 atoms move together, by 3.78 and 1.32 Å, at 0.47 eV; one from form B to form C, of 1.24 Å, at 0.52 eV. A saddle that is given only for the smaller cell couldn't be followed into the larger. Of 40 candidate hops, 27 were followed to a saddle. The search dropped 2 of the 40 beforehand, for lying over about 5 eV halfway or for sliding to another resting place. As the potential relaxes them, without DFT, the hops that it followed to a saddle cross the crystal along b at 0.66 eV, which is at best an upper limit. That figure doesn't count as a value. Halfway along, and roughly relaxed by the potential in the smaller cell, one hop whose saddle wasn't reached lies at 0.41 eV. The search broke down there, so that is no result. Its band had its highest image at 4.30 eV when given up, which is no result either. Every barrier, place, length and energy here, but the perfect crystal's, comes from structures that the learned potential relaxed and DFT didn't. Fixed settings of the search for hops, unless a run says otherwise: BFGS relaxes the defect's forms to 0.015 eV/Å or for 150 steps, whichever comes first. Each hop is first relaxed halfway along, in up to 5 of the roomiest ways past the atoms in between. Only hops that may bear on a barrier, and a few more, get a band, by one of those ways. Another way gets one only if its middle lies below that band's top, so a lower way can be missed. A band starts with 5 to 9 images between its ends, and has springs of 1 eV/Å² and the improved tangent. FIRE moves it to 0.3 eV/Å or for 25 steps, and then, with its top image climbing and looser limits for the others, to 0.04 eV/Å or for 80 steps. A band that passes a resting place is split there. A top image that hasn't settled is then moved on its own, by BFGS. A hop is given up if its ends relax to other places, if over 0.12 eV/Å is left on its top image, or if an atom jumps over 2.2 Å between images. In a larger cell BFGS relaxes each form and saddle to 0.01 eV/Å or for 110 steps, with a saddle kept from moving along its unstable mode, or along its band if none is found. It counts as lost there if its fastest atom's distance to one of its 4 nearest neighbours changes by over 0.3 Å. Any band still running 120 minutes into the search is stopped, and so is any relaxation at 180 minutes. Fixed settings of the denser bands in PET-OMat: up to 12 hops that still have no saddle, and may decide the easiest path or the barrier that was asked for, get such bands from two starts, and keep the lower. Those have 7 to 35 images between their ends, whatever number the run has set, and springs of 5 eV/Å². FIRE moves them whole for up to 250 steps, and only then do their top images climb, by BFGS. They are given up 220 minutes into the search, and in this potential the search's other two limits on time are 180 minutes longer than usual. Within one search, any second potential only recalculates the energies, with no atom moved, and its figures aren't given here.", "The remaining notes are on the crystal's structure and ground state.", "Only estimates put some other structures of this formula higher, so one may still be lower. They rest on stored DFT results in the DFT code's r²SCAN+rVV10, shifted by a fit to the scale of the DFT code's r²SCAN. Only the shift depends on structures that a learned potential relaxed."]}, "run_times": {"this_calculation": ["The learned potential PET-OMat, relaxations and nudged elastic bands for an interstitial's hops, then single points of the smaller cell in MACE-MPA-0 (61 atoms, at least 27 paths, minima and saddles relaxed again with 301 atoms): 4.3 h on 16 vCPUs (AMD EPYC)."]}}